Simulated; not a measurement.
{"formula": "Sr3IrO6", "space_group": "P2_1/c", "property": "surface energy and band edges", "of": {"face": "(0 1 0)", "termination": "O, with O at 0.36 Å and SrO at 1.14 Å beneath it as cut"}, "method": {"name": "r²SCAN on a slab, with HSE06 for the band edges that are marked so", "program": "dft", "known_error": "Magnets with a gap are untested, and on ten faces of other crystals ionisation energies were on average 0.8 eV too low in r²SCAN and 0.4 eV off in HSE06, and up to 1.7 and 1.1 too low."}, "notes": ["The slab was started in the crystal's magnetic order, and no other was tried at the face.", "The band edges are the crystal's own, and leave out the face's states in the gap.", "The moments are sizes, for each element's outermost atoms, however deep those lie. Each is within a sphere whose radius is about 0.4 of its atom's shortest bond, so a change in that bond at the face changes the value by that alone.", "The cut parts a slightly buckled plane of atoms, and a face that ends in the whole plane can have very different values.", "The cut breaks 16.5 Sr–O (2.41 to 2.80 Å) and 4.1 Ir–O (1.94 Å) bonds per nm², for the two new faces together.", "The slab's atoms weren't shaken in DFT, so any distortion that orders the orbitals at the face may have been missed. In our tests with a U on six faces whose ions have a choice of orbitals, shaking lowered two surface energies, by 12 and 23%.", "The slab is bare and stoichiometric. A learned potential (PET-OMat) chose its cut and starting positions, from which r²SCAN relaxed it, with its middle held. A reconstruction may have been missed.", "The remaining notes are on the crystal's structure and ground state.", "With spin–orbit coupling a gap in r²SCAN is usually too narrow, so it needn't be nearer the real one than the gap without.", "The magnetic orders were compared without spin–orbit coupling, which is strong on Ir, and can change which is lowest.", "r²SCAN can choose the wrong magnetic order, or give one to a crystal that really has none."], "caution": "Some of these results are doubtful; see the notes after them.", "values": {"surface_energy_J_per_m2": 1.18, "ionisation_energy_eV": 5.19, "electron_affinity_eV": 4.41, "ionisation_energy_hse06_eV": 6.22, "electron_affinity_hse06_eV": 4.26, "gap_at_face_eV": 0.55, "filled_surface_states_above_valence_top_eV": 0.23, "tensile_surface_stress_averaged_over_directions_N_per_m": 0.0, "outer_atoms_move_out_from_slab_middle_A": {"O": -0.45}, "moment_within_spheres_of_topmost_atoms_μB": {"Ir": 1.01}, "their_moment_within_spheres_in_the_crystal_μB": {"Ir": 1.19}}, "structure": {"cell": {"a": 5.817, "b": 6.055, "c": 10.133, "beta": 124.63}, "sites": [["Sr", "2a", 0, 0, 0], ["Sr", "4e", 0.263, 0.0536, 0.7477], ["Ir", "2d", 0.5, 0, 0.5], ["O", "4e", 0.1819, 0.0416, 0.2812], ["O", "4e", 0.2764, 0.6765, 0.0455], ["O", "4e", 0.3919, 0.2355, 0.0608]], "relaxed_in": "r²SCAN", "starting_structure": "a calculated one from the Open Quantum Materials Database", "slab": {"atoms": 60, "thickness_A": 18.2, "surface_cell": {"a": 5.82, "b": 8.34, "gamma": 90.4}}}, "ground_state": {"method": "r²SCAN", "program": "dft", "energy_above_hull_meV_per_atom": 14, "magnetic_order": "antiferromagnetic"}, "notes_on_the_results": {"notes": ["The values leave out spin–orbit coupling, which takes the crystal's gap from 0.78 to 0.66 eV, and can move both band edges.", "Another cut of this face, which the learned potential puts about as low or lower, wasn't calculated to the end or failed a check.", "The remaining notes are on the crystal's structure and ground state.", "The crystal lies 14 meV per atom above another structure of this formula, one built by analogy with a form of Sr₃WO₆, in space group P1.", "Without a U, the gap in r²SCAN of a compound with moments on an open d shell can be several times too narrow."]}, "run_times": {"this_property": ["The learned potential PET-OMat, first guess at the structure, which DFT may not use (20 atoms): 10 s on 4 vCPUs (AMD EPYC).", "The learned potential PET-OMat, screening and relaxations of candidate slabs, 3 runs (at most 96 atoms): from 2.1 min (1 face) to 10 min (14 faces) on 16 vCPUs (AMD EPYC), summing to 15 min.", "r²SCAN single point, 16 runs (spin-polarised): from 20 s (20 atoms, 120 k-points) to 2.5 min (60 atoms, 25 k-points, cell with vacuum) on 16 vCPUs (AMD EPYC), summing to 21 min.", "r²SCAN single point, 2 runs (20 atoms, spin-polarised): 3 s (120 k-points) and 3 s (5×5×5 k-mesh) on one H100 GPU.", "r²SCAN single point (40 atoms, 25 k-points, spin-polarised, cell with vacuum): 7.6 min on 4 vCPUs (Intel Xeon Platinum 8259CL).", "r²SCAN relaxation in a fixed cell, 9 runs (spin-polarised, cell with vacuum): from 94 s (40 atoms, 12 k-points, 6 steps) to 3.4 min (60 atoms, 12 k-points, 8 steps) on 16 vCPUs, summing to 20 min.", "r²SCAN relaxation in a fixed cell (40 atoms, 12 k-points, spin-polarised, cell with vacuum, 6 steps): 6 s on one H100 GPU.", "r²SCAN single point with band energies, 7 runs (spin-polarised): from 10 s (20 atoms, 24 k-points, bands at 1 k-point) to 4.4 min (60 atoms, 25 k-points, bands at 29 k-points, cell with vacuum) on 16 vCPUs (AMD EPYC), summing to 19 min.", "HSE06 single point with band energies (20 atoms, 24 k-points, bands at 5 k-points, spin-polarised): 46 s on 16 vCPUs (AMD EPYC).", "HSE06 single point, 5 runs (40 atoms, spin-polarised, cell with vacuum): from 23 min to 30 min (both of those: 6 k-points) on 16 vCPUs (AMD EPYC), summing to 2.1 h.", "Together these used 54 vCPU-hours and 12 s of an H100.", "These runs were for 5 cuts of its faces together."]}}